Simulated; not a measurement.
{"title": "Diffusion of N through WC, as an interstitial", "series": ["Light impurities in WC, between the sites", "N in conducting carbides, between the sites"], "method": "Plane-wave PAW DFT in VASP 6.6.1, in a neutral periodic cell of the ideal crystal, of fixed size, with no spin–orbit coupling. The supercells have no spin, though PBEsol tested the guest's main structures for a moment. The learned potentials PET-OMat-S 1.0 and PET-MAD-S 1.6 proposed structures and shaped the optimiser's steps, and give none of the values. r²SCAN relaxed them with quicker settings: a coarse 2×2×2 k-mesh, a smearing of 0.2 eV, a cutoff of 400 eV, and softer PAW datasets, some with fewer semicore shells. Those also gave the guest's force constants, by central differences with the host held still. Its final energies are single points at 500 eV, with the recommended or harder datasets, on a 5×5×5 mesh in the coarse mesh's density (Harris's energy), extrapolated from a smearing of 0.1 eV to none. For those each structure was given any symmetry that it had within 0.1 Å, and stretched to those datasets' lattice, which was relaxed at 800 eV. r²SCAN+rVV10, PBEsol and RPBE gave single points at those structures on the coarse mesh, stretched to each one's own lattice (for r²SCAN+rVV10 only to first order, by the pressure), and take r²SCAN's correction for the mesh and its force constants. Each relaxed its own gases and elements.", "search": "Between them the potentials found 37 forms and tried 220 paths. r²SCAN's runs on those that could matter numbered 105 for single points, 7 for relaxations and 9 for searches for saddles. Each new saddle that converged was followed down to its ends. Twenty random cases were searched again, harder and from another seed but with the same potentials. They gave no path that was over 0.02 eV (1%) lower. The guest may push out a host atom that stays near, but the crystal has no other defect. In a real film, grain boundaries are often much faster than the lattice.", "definitions": "A migration barrier is the highest saddle of the lowest path found on which the guest can travel without end in those directions, over its lowest form. Directions are on the conventional cell's three axes. The diffusivity is a lone interstitial's, from harmonic transition-state theory for each hop found, summed over the crystal's network of them. It counts only the guest's own vibrations, and leaves out the host's, tunnelling, recrossing, expansion, melting and changes of phase. The theory fails where a barrier is under a few kT, and an error of 0.1 eV is 0.75 decades at 400 °C. The activation energy and D₀ are those of the tangent to ln D against 1/kT. The permeability is the interstitials' steady flux times a film's thickness, with 1 bar of each named gas on one side and no guest on the other. It assumes a dilute solution, surfaces in equilibrium with the gases, and that no compound of the guest forms, so under a reactive gas it's only a coefficient, to be scaled down to the guest's real activity. A relaxation volume is the defect's swelling of the crystal at a fixed shape: the rise in the cell's pressure times its volume, over the bulk modulus for an even scaling of the perfect crystal. A free crystal's can differ much where the crystal is anisotropic or its atoms shift under pressure, and a small one even in sign. The strain energy is roughly what the even swelling would release, and hasn't been taken off.", "known_errors": "The main method was set against measurements of B, C, N or O in compounds: 1 of its activation energies was off by 8% (0.17 eV too high). That had too few cases for a verdict. Any other quantity here is unchecked. In tests, a still finer mesh moved barriers by up to 0.04 eV (3%) in eight cases, harder datasets at 600 eV by up to 0.01 eV (1%) in six, and a self-consistent density by as much in five. The fine mesh's own correction can be 0.2 eV (about 10%), so the path that the coarse one chose may not be quite the lowest. The cell's size wasn't tested. Relaxation volumes come from the coarse mesh, and were up to 12% off for five interstitials, and probably about 20% for copper's vacancy, though one doubtful test gave 50%. A hop that seemed to lie well under the highest had only one single point, which can miss its top.", "host": {"name": "WC", "structure": "WC type", "space_group": "P-6m2 (187)", "r²SCAN lattice constants, Å": [2.917, 2.917, 2.839], "r²SCAN bulk modulus, under a uniform stretch with no relaxation, GPa": 405, "supercell": "128 sites, about 11 Å or more from their images", "formation energy, eV per atom": {"r²SCAN": -0.21, "r²SCAN+rVV10": -0.21, "PBEsol": -0.23, "RPBE": -0.19}, "r²SCAN mean Bader charges, e": {"W": 1.43, "C": -1.43}}, "traps": "In r²SCAN, the C vacancy binds this guest by 7.58 eV. In r²SCAN, the W vacancy binds this guest by 4.43 eV. That vacancy isn't a plain one: with the guest a host atom leaves its site. With vacancies in equilibrium, r²SCAN has at most about 10^-38 of the guests as interstitials at 400 °C. So a measured diffusivity would be that much lower, unless the guest moves faster with vacancies, which wasn't calculated. Such traps lower the effective diffusivity, but not the steady permeation by interstitials.", "values": {"migration barrier in all three dimensions, eV": {"static": {"r²SCAN": 2.54, "r²SCAN+rVV10": 2.49, "PBEsol": 2.4, "RPBE": 2.44}, "with zero-point energies": {"r²SCAN": 2.46, "r²SCAN+rVV10": 2.42, "PBEsol": 2.33, "RPBE": 2.37}}, "agreement": "r²SCAN, r²SCAN+rVV10, PBEsol and RPBE put the lowest static barrier from 2.40 to 2.54 eV, a spread of 6% of r²SCAN's value.", "diffusivity in the fastest direction": {"direction, in r²SCAN at 400 °C": "All lie within 0.2 decades.", "log₁₀ D, with D in m²/s": {"100 °C": {"r²SCAN": -39.3, "r²SCAN+rVV10": -38.7, "PBEsol": -37.4, "RPBE": -38.0}, "400 °C": {"r²SCAN": -24.2, "r²SCAN+rVV10": -23.9, "PBEsol": -23.2, "RPBE": -23.5}, "800 °C": {"r²SCAN": -17.2, "r²SCAN+rVV10": -17.0, "PBEsol": -16.5, "RPBE": -16.7}}, "activation energy at 400 °C, eV": {"r²SCAN": 2.51, "r²SCAN+rVV10": 2.47, "PBEsol": 2.38, "RPBE": 2.42}, "log₁₀ D₀ at 400 °C, with D₀ in m²/s": {"r²SCAN": -5.4, "r²SCAN+rVV10": -5.4, "PBEsol": -5.3, "RPBE": -5.4}}, "diffusivity in the slowest direction": {"direction, in r²SCAN at 400 °C": "All lie within 0.2 decades.", "log₁₀ D, with D in m²/s": {"100 °C": {"r²SCAN": -39.4, "r²SCAN+rVV10": -38.9, "PBEsol": -37.6, "RPBE": -38.1}, "400 °C": {"r²SCAN": -24.4, "r²SCAN+rVV10": -24.1, "PBEsol": -23.3, "RPBE": -23.6}, "800 °C": {"r²SCAN": -17.3, "r²SCAN+rVV10": -17.1, "PBEsol": -16.6, "RPBE": -16.9}}, "activation energy at 400 °C, eV": {"r²SCAN": 2.51, "r²SCAN+rVV10": 2.47, "PBEsol": 2.38, "RPBE": 2.42}, "log₁₀ D₀ at 400 °C, with D₀ in m²/s": {"r²SCAN": -5.6, "r²SCAN+rVV10": -5.5, "PBEsol": -5.5, "RPBE": -5.5}}, "log₁₀ of the permeability in the fastest direction, in atoms m⁻¹ s⁻¹": {"under N₂": {"100 °C": {"r²SCAN": -68.2, "r²SCAN+rVV10": -66.7, "PBEsol": -64.4, "RPBE": -70.5}, "400 °C": {"r²SCAN": -29.5, "r²SCAN+rVV10": -28.7, "PBEsol": -27.4, "RPBE": -30.8}, "800 °C": {"r²SCAN": -11.5, "r²SCAN+rVV10": -11.0, "PBEsol": -10.2, "RPBE": -12.3}}, "under NH₃ and H₂": {"100 °C": {"r²SCAN": -71.4, "r²SCAN+rVV10": -70.1, "PBEsol": -71.0, "RPBE": -71.6}, "400 °C": {"r²SCAN": -28.8, "r²SCAN+rVV10": -28.0, "PBEsol": -28.5, "RPBE": -28.9}, "800 °C": {"r²SCAN": -8.8, "r²SCAN+rVV10": -8.3, "PBEsol": -8.6, "RPBE": -8.8}}}}, "the lowest form, in r²SCAN": {"form": "The guest is on a site of C, 0.65 Å from its centre. Site with no atom of its own within 0.7 Å: C (0.6 Å from the guest). An atom of C (1.3 Å from the guest) lies off the sites, or shares one.", "guest's nearest atoms' distances, Å": {"C": [1.28]}, "guest's Bader charge, e": -1.51, "guest's Bader volume, Å³": 7.6, "quanta of the guest's vibrations, meV": [88, 88, 155], "relaxation volume, Å³": 11.1, "strain energy of the fixed cell, eV": 0.12, "atoms around the guest (x y z from it, Å)": "C 0.00 0.00 -1.28; W 0.00 -1.76 0.87; W -1.52 0.88 0.87; W 1.52 0.88 0.87; C 0.00 0.00 2.29; W 0.00 -1.77 -2.17; W -1.53 0.88 -2.17; W 1.53 0.88 -2.17; C 2.90 0.02 -0.65; C -2.90 0.02 -0.65; C -1.47 2.50 -0.65; C 1.47 2.50 -0.65; C 1.43 -2.53 -0.65; C -1.43 -2.53 -0.65; W 2.92 -1.68 0.77; W -2.92 -1.68 0.77; W 0.00 3.37 0.77"}, "the highest saddle for travel in all three dimensions, in r²SCAN": {"on a hop in which": "the guest moves 1.34 Å", "form": "The guest lies 1.32 Å from the nearest site, which is one of C.", "guest's nearest atoms' distances, Å": {"C": [1.42], "W": [1.84]}, "guest's Bader charge, e": -1.29, "guest's Bader volume, Å³": 7.4, "quanta of the guest's vibrations across the path, meV": [65, 124], "relaxation volume, Å³": 9.1, "strain energy of the fixed cell, eV": 0.08, "atoms around the guest (x y z from it, Å)": "C -1.24 0.18 -0.68; W 0.55 1.50 0.91; W -1.20 -1.40 0.76; C 2.02 0.40 -0.76; W 1.82 -1.28 0.71; C 0.37 -2.23 -0.72; W 0.42 1.22 -2.07; C -1.11 0.42 2.21; W -1.11 -1.37 -2.13; C 1.87 0.43 2.20; W -2.55 1.24 0.78; C 0.41 2.94 -0.66; C 0.37 -2.12 2.17; W 1.85 -1.30 -2.10; C -2.59 -2.19 -0.68; W -2.52 1.23 -2.09"}, "path": {"about": "These hops can be repeated without end, with any steps between forms that differ by under 0.35 Å, which are taken to have no barrier and aren't listed. Energies here are r²SCAN's with the quicker settings, which can be 0.1 eV or more off, over form A, which is the lowest. A form with no energy wasn't fully relaxed in DFT, and its shape may be a learned potential's.", "forms": {"A": {"energy, eV": 0.0, "form": "The guest is on a site of C, 0.65 Å from its centre. Site with no atom of its own within 0.7 Å: C (0.6 Å from the guest). An atom of C (1.3 Å from the guest) lies off the sites, or shares one.", "guest's nearest atoms' distances, Å": {"C": [1.28]}}, "B": {"energy, eV": 0.37, "form": "The guest is on a site of C, 0.66 Å from its centre. Site with no atom of its own within 0.7 Å: C (0.7 Å from the guest). An atom of C (1.3 Å from the guest) lies off the sites, or shares one.", "guest's nearest atoms' distances, Å": {"C": [1.28]}}, "C": {"energy, eV": 1.69, "form": "The guest lies 1.6 Å from the nearest site, which is one of W.", "guest's nearest atoms' distances, Å": {"C": [1.58], "W": [1.85, 1.85, 2.01]}}, "D": {"energy, eV": 1.22, "form": "The guest lies 1.68 Å from the nearest site, which is one of W.", "guest's nearest atoms' distances, Å": {"W": [1.86, 1.86, 1.86], "C": [2.29, 2.29, 2.29, 2.29, 2.29, 2.29]}}}, "hops": [{"from": "A", "to": "B", "top, eV": null, "note": "No saddle was shown to join these forms. The path is a learned potential's or a straight one, which DFT checked only by single points."}, {"from": "B", "to": "C", "in which": "the guest moves 1.34 Å", "top, eV": 2.49}, {"from": "C", "to": "D", "in which": "the guest moves 0.42 Å", "top, eV": 1.7}, {"from": "D", "to": "C", "in which": "the guest moves 0.42 Å", "top, eV": 1.7}, {"from": "C", "to": "B", "in which": "the guest moves 1.34 Å", "top, eV": 2.49}, {"from": "B", "to": "A", "top, eV": null, "note": "No saddle was shown to join these forms. The path is a learned potential's or a straight one, which DFT checked only by single points."}]}, "run_times": ["a perfect crystal, relaxed in r²SCAN in VASP, 4 runs (1 to 2 atoms): 68 to 289 s each on 32 vCPUs (AMD EPYC, Intel Xeon).", "a perfect crystal, relaxed in PBEsol in VASP, 3 runs (1 to 2 atoms): 49 to 114 s each on 32 vCPUs (AMD EPYC).", "a perfect crystal, relaxed in RPBE in VASP, 3 runs (1 to 2 atoms): 35 to 168 s each on 32 vCPUs (AMD EPYC, Intel Xeon).", "a perfect crystal, relaxed in r²SCAN+rVV10 in VASP, 3 runs (1 to 2 atoms): 68 to 114 s each on 32 vCPUs (AMD EPYC).", "a reference gas, relaxed in r²SCAN in VASP, with its vibrations, 3 runs (2 to 4 atoms): 197 to 542 s each on 16 vCPUs (AMD EPYC).", "a reference gas, relaxed in PBEsol in VASP, with its vibrations, 3 runs (2 to 4 atoms): 131 to 211 s each on 16 vCPUs (AMD EPYC).", "a reference gas, relaxed in RPBE in VASP, with its vibrations, 3 runs (2 to 4 atoms): 90 to 210 s each on 16 vCPUs (AMD EPYC).", "a reference gas, relaxed in r²SCAN+rVV10 in VASP, with its vibrations, 3 runs (2 to 4 atoms): 550 to 1,448 s each on 16 vCPUs (AMD EPYC).", "single points in r²SCAN and r²SCAN+rVV10 in VASP, with Bader charges by critic2, and r²SCAN's levels on the fine mesh, 4 runs (128 to 129 atoms): 3,180 to 9,469 s each on 32 vCPUs (AMD EPYC).", "a PBEsol single point in VASP, on the coarse mesh, 4 runs (128 to 129 atoms): 569 to 929 s each on 16 vCPUs (AMD EPYC, Intel Xeon).", "a RPBE single point in VASP, on the coarse mesh, 4 runs (128 to 129 atoms): 970 to 1,681 s each on 16 vCPUs (AMD EPYC, Intel Xeon).", "a search for forms and paths with the learned potential PET-OMat-S 1.0, which only proposes structures (129 atoms): 1,509 s on 8 vCPUs (Intel Xeon).", "a search for forms and paths with the learned potential PET-MAD-S 1.6, which only proposes structures (129 atoms): 2,396 s on 8 vCPUs (AMD EPYC).", "the choice of the next runs, with any further paths from the learned potential PET-OMat-S 1.0, 21 runs: 3 to 711 s each on 4 vCPUs (AMD EPYC, Intel Xeon).", "a r²SCAN single point in VASP, to screen a proposed structure, 105 runs (129 atoms): 534 to 2,861 s each on 16 vCPUs (AMD EPYC, Intel Xeon).", "a r²SCAN relaxation in VASP, with the guest's force constants, 7 runs (129 atoms): 1,660 to 3,599 s each on 32 vCPUs (AMD EPYC, Intel Xeon).", "a r²SCAN search for a saddle in VASP, with the guest's force constants and a descent to its ends, 8 runs (129 atoms): 1,623 to 7,437 s each on 32 vCPUs (AMD EPYC, Intel Xeon).", "a r²SCAN search for a saddle in VASP, from an elastic band, with the guest's force constants and a descent to its ends (129 atoms): 12,133 s on 32 vCPUs (AMD EPYC).", "PBEsol single points in VASP, with and without spin, 2 runs (129 atoms): 1,593 to 1,772 s each on 16 vCPUs (Intel Xeon)."]}